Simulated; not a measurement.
{"formula": "PtS2", "space_group": "P-3m1", "property": "point defect", "of": {"defect": "Cl on S's site"}, "method": {"name": "DD-RSH-CAM supercell at one k-point, with the atoms held where r²SCAN+rVV10 left them after a search in PBEsol, and corrected for its size", "program": "VASP 6.6.1, with our DFT code for the band gap and the permittivities, our DFT code for the step to the valence-band top, and pydefect 0.10.1 for the correction", "known_error": "Seventeen donors' levels were 0.19 eV from measured ones on average, but the six deeper than 0.1 eV were 0.4 off and the worst 1.7. Any check of this hybrid's levels against measurement, here or in the notes, used r²SCAN's step from the supercell's highest filled level to the valence-band top. None was repeated with the hybrid's own step, which is used here. That step is calculated in our DFT code, and is taken to be the same in VASP."}, "notes": ["Charges from +1 to −1 were calculated, in a supercell of 54 atoms whose images lie 10.7 Å apart. There, at one mean-value k-point, away from Γ, VASP relaxed ten defect structures with PBEsol, and then, with r²SCAN+rVV10, the best at each charge that the defect held. A relaxation stops, often at its first step in the second functional, once it is predicted to gain under 4 meV more in the first or 8 meV in the second, and that gain is counted. One that runs out of steps may have up to 50 meV left. The size correction (after Kumagai and Oba) uses a static permittivity of 9.8 to 19.3 by axis.", "Only the nearest neighbours are listed, so longer bonds may be left out."], "caution": "Some of these results are doubtful; see the notes after them.", "structure": {"cell": {"a": 3.552, "c": 5.128}, "sites": [["Pt", "1a", 0, 0, 0], ["S", "2d", "1/3", "2/3", 0.2391]], "relaxed_in": "r²SCAN+rVV10", "starting_structure": "a calculated one from the Open Quantum Materials Database"}, "values": {"host_band_gap_eV": 1.07, "stable_charges": [1, 0], "further_charges_may_be_stable": true, "transition_levels": [{"charges": "+1/0", "above_valence_band_eV": 0.49, "below_conduction_band_eV": 0.58}]}, "ground_state": {"method": "r²SCAN+rVV10", "program": "our DFT code", "energy_above_hull_meV_per_atom": 0, "magnetic_order": "none"}, "notes_on_the_results": {"notes": ["VASP then ran DD-RSH-CAM on three of the defect's structures and on the perfect cell, with the atoms held. Those are the states that were stable in r²SCAN or might become so, and the hybrid hasn't tested any other charge. The valence-band top is the perfect cell's highest level, moved by DD-RSH-CAM's own step from its k-point to the true top, and the gap of 1.1 eV is DD-RSH-CAM's by our DFT code. These values leave out spin–orbit coupling, which widens the ground state's gap by 0.05 eV. The step from the perfect cell's highest filled level to the valence-band top is 0.23 eV, by two DD-RSH-CAM runs in our DFT code on r²SCAN+rVV10's structures: the perfect supercell at its one k-point, and the crystal's own cell on a k-mesh. Having only one k-point shifts that level, usually downwards through the exact exchange, and counting the step from it cancels that error. DD-RSH-CAM's share of exact exchange falls from 100% at short range to 7% at long range, which is the inverse of the crystal's electronic permittivity, and is half way between at 0.4 Å. Where a band edge is made of d levels whose shell isn't full, DD-RSH-CAM's gap can be far too wide: by 1 to 3 eV in the monoxides from MnO to NiO (Liu et al., 2020, J. Phys.: Condens. Matter 32, 015502). In our tests it is 0.7 eV too wide in TiO₂, whose shell is empty, and in LiCoO₂, whose cobalt has no moment, it is 6.5 eV where HSE06 gives 4.2.", "A carrier is widely spread in the hybrid. In so small a cell its exchange with itself and the size correction then make its level too deep, so that isn't settled.", "A charge of −1 isn't counted, since its last carriers are probably the band's own, which only so small a cell holds near the defect.", "As the Fermi level rises through the gap, the defect's charge seems to go from +1 to 0, then −1. (+1/0) lies 0.49 eV above the valence-band top and 0.58 eV below the conduction-band bottom. (0/−1) isn't settled, and came out 1.02 eV above the valence-band top and 0.05 eV below the conduction-band bottom.", "Counting from the valence-band top, the study from r²SCAN+rVV10's energies, in HSE06's gap of 1.2 eV, has (+1/0) at 0.68 eV. That puts (+1/0) 0.54 eV below HSE06's conduction-band bottom.", "At a charge of +1, it has 3 Pt at 2.48 Å, where S had 3 Pt at 2.39 Å. At a charge of 0, with one unpaired electron and 71% of the atoms' spin on one Pt and one S, it has 3 Pt at 2.45 to 2.78 Å, where S had 3 Pt at 2.39 Å. At a charge of −1, it has 3 Pt at 2.44 to 2.90 Å, where S had 3 Pt at 2.39 Å, and lies 0.4 Å off the site.", "At a charge of −1 a carrier has a wide orbital, which in so small a cell gains up to 0.13 eV too much by exchange with itself, so it may be bound that much less.", "At a charge of −1 the extra electrons spread widely from each of the search's usual starting structures that settled in PBEsol, whose conduction band lies too low. So three distorted starting structures were relaxed again at a k-point where that band lies 0.35 eV higher. The lowest structure that kept those electrons localised gave no such state back at the usual k-point, with its atoms held. A DX centre isn't ruled out.", "The remaining notes are on the crystal's structure and ground state.", "The crystal's relaxation began in space group C2/m with 3 atoms in the primitive cell, and ended within 0.03 Å of the higher symmetry of space group P-3m1.", "At its size, the gap in r²SCAN+rVV10 is typically 20 to 40% too narrow, by our tests, and can be under half the real one."]}, "run_times": {"this_property": ["Our DFT code, r²SCAN DFPT permittivity and Born charges with their ground state (3 atoms, 450 k-points, 1,323-point k-mesh for the density and further k-points of its own for the field's response): 23 s on 4 vCPUs (AMD EPYC).", "Our DFT code, RPA@r²SCAN dielectric matrix at one q-point with its ground state (3 atoms, 9 k-points, 503 empty bands, 150 eV screening cutoff): 5 s on 4 vCPUs (Intel Xeon).", "Our DFT code, DD-RSH-CAM single point, 2 runs (3 atoms, 288 k-points): 7 to 19 s each on 16 vCPUs.", "Our DFT code, DD-RSH-CAM's screened stand-in single point with band energies (3 atoms, 288 k-points, bands at 3 k-points): 14 s on 16 vCPUs (AMD EPYC).", "Our DFT code, r²SCAN single point, 2 runs (3 atoms): 4 s (240 k-points) and 8 s (864 k-points) on 4 vCPUs.", "Our DFT code, r²SCAN single point with band energies, 3 runs (3 atoms, 450 k-points): from 4 s (bands at 47 k-points) to 7 s (bands at 232 k-points) on 4 vCPUs, summing to 15 s.", "Our DFT code, HSE06 single point with band energies (3 atoms, 288 k-points, bands at 3 k-points): 12 s on 16 vCPUs (AMD EPYC).", "Our DFT code, HSE06 single point (3 atoms, 288 k-points): 9 s on 16 vCPUs (Intel Xeon).", "Our DFT code, r²SCAN single point with band energies (3 atoms, 384 k-points, bands at 4 k-points): 4 s on 4 vCPUs (Intel Xeon).", "Our DFT code, r²SCAN DFPT Γ-point phonons, permittivity and Born charges with their ground state (3 atoms, 450 k-points, 1,323-point k-mesh for the density and further k-points of its own for the field's response): 48 s on 4 vCPUs (Intel Xeon).", "pydefect, finite-size charge corrections, 12 runs: 2 to 3 s each on 4 vCPUs, summing to 28 s.", "Our DFT code, DD-RSH-CAM single point of the perfect supercell for the step to the valence-band top (54 atoms, 1 k-point): 20 s on 16 vCPUs (Intel Xeon).", "Our DFT code, DD-RSH-CAM single point with band edges for the step to the valence-band top (3 atoms, 320 k-points): 10 s on 16 vCPUs (Intel Xeon).", "Its runs, timed or not, include those on the perfect crystal, and the semilocal search for the defect's structures."]}}